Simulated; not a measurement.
{"formula": "Hf2Ni2Pd2InAl", "space_group": "P-4m2", "property": "plasma frequency and Fermi velocity", "method": {"name": "r²SCAN", "program": "The DFT code and BoltzTraP2 26.3.1", "known_error": "In our tests on 28 metals, its plasma frequencies missed the measured ones by 13% in the median and were mostly too high, most of all in the magnets Fe and FeSn, at 1.7 and 2.6 times the measured."}, "notes": ["BoltzTraP2 interpolated the bands from 396 irreducible k-points. The sums over the Fermi surface are at 300 K, without spin–orbit coupling. The plasma frequency is Drude's, unscreened. All electrons are taken to have one mean free path λ, which isn't calculated. Correlations that make electrons heavier are left out."], "structure": {"cell": {"a": 4.447, "c": 6.378}, "sites": [["Hf", "1a", 0, 0, 0], ["Hf", "1c", 0.5, 0.5, 0.5], ["Ni", "2g", 0, 0.5, 0.2653], ["Pd", "2g", 0, 0.5, 0.7343], ["In", "1b", 0.5, 0.5, 0], ["Al", "1d", 0, 0, 0.5]], "relaxed_in": "r²SCAN", "starting_structure": "a calculated one from the Open Quantum Materials Database"}, "values": {"plasma_frequency_eV": 4.3, "rms_fermi_velocity_1e5_m_per_s": 4.37, "resistivity_times_mean_free_path_1e-16_ohm_m2": 12.0, "lowest_plasma_frequency_eV": 4.25, "highest_plasma_frequency_eV": 4.32, "resistivity_times_mean_free_path_along_best_axis_1e-16_ohm_m2": 11.6, "resistivity_times_mean_free_path_along_worst_axis_1e-16_ohm_m2": 12.9}, "ground_state": {"method": "r²SCAN", "program": "dft", "energy_above_hull_meV_per_atom": 68, "magnetic_order": "none"}, "notes_on_the_results": {"notes": ["The plasma frequency is 4.32 eV in the ab plane and 4.25 along c, with a root mean square of 4.30. On their own k-mesh, these sums have 0.58 states per eV and atom at the Fermi level.", "The resistivity times λ is 11.6 × 10⁻¹⁶ Ω m² in the ab plane and 12.9 along c, with a harmonic mean of 12.0."]}, "run_times": {"this_property": ["r²SCAN single point with band energies, 2 runs (8 atoms, 384 k-points): 31 s (bands at 72 k-points) and 47 s (bands at 168 k-points) on 4 vCPUs (AMD EPYC).", "r²SCAN single point with band energies, 3 runs (8 atoms, 384 k-points): from 16 s (bands at 320 k-points) to 25 s (bands at 396 k-points) on 16 vCPUs (AMD EPYC), summing to 61 s.", "BoltzTraP2, band interpolation and Boltzmann transport, 3 runs (8 atoms, 6 bands): from 4 s (72 irreducible k-points) to 7 s (396 irreducible k-points) on 4 vCPUs (AMD EPYC), summing to 15 s.", "Together these used 22 vCPU-minutes."]}}